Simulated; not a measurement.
{"formula": "Zr3GeO8", "space_group": "I-42m", "property": "Bader charges", "method": {"name": "r²SCAN, with Bader's analysis of the density", "program": "our DFT code", "known_error": "In our tests on over 100 crystals, our DFT code's and VASP's mean charges of an element differed by 0.01 e in the median, and by about 0.3 e at most, in perchlorates, where our DFT code's match a calculation with all the electrons."}, "notes": ["A Bader charge is not an oxidation state: in a salt it's usually smaller, and in an alloy it also counts how the atoms share the space.", "Our own script averages the atoms' charges, and gives any maximum of the density on a bond between two like atoms of a non-metal or metalloid to those atoms.", "The remaining notes are on the crystal's structure and ground state.", "The gap in r²SCAN is typically 20 to 30% too narrow, by our tests."], "values": {"mean_charges_e": {"Zr": 2.71, "Ge": 2.49, "O": -1.33}, "mean_basin_volumes_Å3": {"Zr": 9.9, "Ge": 6.9, "O": 11.9}}, "structure": {"cell": {"a": 5.015, "c": 10.493}, "sites": [["Zr", "2a", 0, 0, 0], ["Zr", "4d", 0, 0.5, 0.25], ["Ge", "2b", 0, 0, 0.5], ["O", "8i", 0.1961, 0.1961, 0.1598], ["O", "8i", 0.2132, 0.2132, 0.4113]], "relaxed_in": "r²SCAN", "starting_structure": "a measured one from the Crystallography Open Database"}, "ground_state": {"method": "r²SCAN", "program": "our DFT code", "energy_above_hull_meV_per_atom": 2, "magnetic_order": "none"}, "run_times": {"this_property": ["Our DFT code, r²SCAN single point with Bader charges (12 atoms, 288 k-points): 13 s on 4 vCPUs (AMD EPYC)."]}}